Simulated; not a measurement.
{"series": "A molecule breaks one of a surface atom's bonds (the etchant: HF; the proton's relay: H₂O; the atom's end groups: (OH)₂; the atom's bonds to the solid: 2; the kind of bond: one to the solid)", "what_changes": "the surface and its site", "about": "These values are gathered from the members' own records, and the series may have further members that aren't given here. A pair of members is compared in the methods that have both. The methods disagree on it if two put it in opposite orders, each by more than any stated margin, and it's otherwise too close to tell if one is within that margin. Signs are counted likewise. A percentage is null where the mean size is within the margin. Agreement between methods doesn't show that they're right.", "quantities": [{"quantity": "the barrier from the lowest earlier minimum on the surface to the saddle, in eV", "methods_and_checks": ["Plane-wave PAW DFT on slabs in the DFT code, with no zero-point terms. A learned potential proposed the structures, r²SCAN+rVV10 converged them, and any other method is a single point on those. Where 17 saddles from the same search were set against experiments, mostly for small molecules on silicon and metals, r²SCAN+rVV10's energy from the gas was off by 0.38 eV on average (70% of their mean size), and too low in 16. Against seven measured activation energies of eliminations from silanes, halodisilanes and germanes in the gas, r²SCAN+rVV10 with zero-point terms was off by 0.18 eV on average (8%), and missed our mark on the changes between like reactions (0.28 eV off, or about 100% of their mean size). On those molecules ωB97M-V (7%) and CCSD(T) (5%) met our marks. The highest step of one atom's removal didn't predict the measured activation energies of eight whole etches of Si and SiO₂, and missed our mark. Three of those, all by halogens or their atoms, had a stage for which no path to a stable product was found, and the other five were off by 0.8 eV on average (about 80%). RPBE has no dispersion term, so can put a state that dispersion binds, as it does a large adsorbed molecule, far too high. The methods' agreement is therefore also counted without it. A value “on a cluster” is a hybrid's on the slab, corrected to the named method on a cluster that is cut from it, and so isn't independent of that hybrid's."], "members": [{"member": "amorphous SiO₂ with 4.1 OH per nm²; site 2; (*O)₂Si(OH)₂; bond to *O (a back bond)", "note": "Its own record lists a doubt.", "r²SCAN+rVV10": 0.75, "CCSD(T) on a cluster": 0.92, "HSE06-D3(BJ)": 1.0, "rev-vdW-DF2": 0.95, "RPBE": 1.48, "ωB97M-V": 0.82}, {"member": "α-quartz SiO₂(0001) with 9.7 geminal silanols per nm²; site 1; (*O)₂Si(OH)₂; bond to *O (a back bond)", "r²SCAN+rVV10": 1.4, "CCSD(T) on a cluster": 1.52, "HSE06-D3(BJ)": 1.57, "rev-vdW-DF2": 1.53, "RPBE": 1.98, "ωB97M-V": 1.43}], "agreement": {"margin": 0.03, "all methods but CCSD(T) on a cluster and RPBE": {"on_each_member's_sign": {"agree": 2, "disagree": 0}, "on_each_pair's_order": {"agree": 1, "disagree": 0}}, "all methods": {"on_each_member's_sign": {"agree": 2, "disagree": 0}, "on_each_pair's_order": {"agree": 1, "disagree": 0}}, "HSE06-D3(BJ) against r²SCAN+rVV10": {"on_each_member's_sign": {"agree": 2, "disagree": 0}, "on_each_pair's_order": {"agree": 1, "disagree": 0}, "mean_difference": 0.21, "mean_absolute_difference_as_percent_of_the_mean_size": 19.5, "mean_absolute_difference_in_changes_between_members_as_percent_of_their_mean_size": 12.3}, "rev-vdW-DF2 against r²SCAN+rVV10": {"on_each_member's_sign": {"agree": 2, "disagree": 0}, "on_each_pair's_order": {"agree": 1, "disagree": 0}, "mean_difference": 0.165, "mean_absolute_difference_as_percent_of_the_mean_size": 15.3, "mean_absolute_difference_in_changes_between_members_as_percent_of_their_mean_size": 10.8}, "ωB97M-V against r²SCAN+rVV10": {"on_each_member's_sign": {"agree": 2, "disagree": 0}, "on_each_pair's_order": {"agree": 1, "disagree": 0}, "mean_difference": 0.05, "mean_absolute_difference_as_percent_of_the_mean_size": 4.7, "mean_absolute_difference_in_changes_between_members_as_percent_of_their_mean_size": 6.2}, "CCSD(T) on a cluster against r²SCAN+rVV10": {"on_each_member's_sign": {"agree": 2, "disagree": 0}, "on_each_pair's_order": {"agree": 1, "disagree": 0}, "mean_difference": 0.145, "mean_absolute_difference_as_percent_of_the_mean_size": 13.5, "mean_absolute_difference_in_changes_between_members_as_percent_of_their_mean_size": 7.7}, "RPBE against r²SCAN+rVV10": {"on_each_member's_sign": {"agree": 2, "disagree": 0}, "on_each_pair's_order": {"agree": 1, "disagree": 0}, "mean_difference": 0.655, "mean_absolute_difference_as_percent_of_the_mean_size": 60.9, "mean_absolute_difference_in_changes_between_members_as_percent_of_their_mean_size": 23.1}}}, {"quantity": "the largest rise on the whole way from the reactants to the products, any desorption included, in eV", "methods_and_checks": ["Plane-wave PAW DFT on slabs in the DFT code, with no zero-point terms. A learned potential proposed the structures, r²SCAN+rVV10 converged them, and any other method is a single point on those. Where 17 saddles from the same search were set against experiments, mostly for small molecules on silicon and metals, r²SCAN+rVV10's energy from the gas was off by 0.38 eV on average (70% of their mean size), and too low in 16. Against seven measured activation energies of eliminations from silanes, halodisilanes and germanes in the gas, r²SCAN+rVV10 with zero-point terms was off by 0.18 eV on average (8%), and missed our mark on the changes between like reactions (0.28 eV off, or about 100% of their mean size). On those molecules ωB97M-V (7%) and CCSD(T) (5%) met our marks. The highest step of one atom's removal didn't predict the measured activation energies of eight whole etches of Si and SiO₂, and missed our mark. Three of those, all by halogens or their atoms, had a stage for which no path to a stable product was found, and the other five were off by 0.8 eV on average (about 80%). RPBE has no dispersion term, so can put a state that dispersion binds, as it does a large adsorbed molecule, far too high. The methods' agreement is therefore also counted without it. A value “on a cluster” is a hybrid's on the slab, corrected to the named method on a cluster that is cut from it, and so isn't independent of that hybrid's."], "members": [{"member": "amorphous SiO₂ with 4.1 OH per nm²; site 2; (*O)₂Si(OH)₂; bond to *O (a back bond)", "note": "Its own record lists a doubt. It includes the relay's own desorption. In r²SCAN+rVV10 its surface after the step lies 0.25 eV above the lowest product found, so a better way to the gas may need up to that much less.", "r²SCAN+rVV10": 0.83, "CCSD(T) on a cluster": 0.92, "HSE06-D3(BJ)": 1.0, "rev-vdW-DF2": 0.95, "RPBE": 1.48, "ωB97M-V": 0.82}, {"member": "α-quartz SiO₂(0001) with 9.7 geminal silanols per nm²; site 1; (*O)₂Si(OH)₂; bond to *O (a back bond)", "note": "It includes the relay's own desorption. In r²SCAN+rVV10 its surface after the step lies 0.75 eV above the lowest product found, so a better way to the gas may need up to that much less.", "r²SCAN+rVV10": 1.51, "CCSD(T) on a cluster": 1.52, "HSE06-D3(BJ)": 1.6, "rev-vdW-DF2": 1.59, "RPBE": 1.98, "ωB97M-V": 1.43}], "agreement": {"margin": 0.03, "all methods but CCSD(T) on a cluster and RPBE": {"on_each_member's_sign": {"agree": 2, "disagree": 0}, "on_each_pair's_order": {"agree": 1, "disagree": 0}}, "all methods": {"on_each_member's_sign": {"agree": 2, "disagree": 0}, "on_each_pair's_order": {"agree": 1, "disagree": 0}}, "HSE06-D3(BJ) against r²SCAN+rVV10": {"on_each_member's_sign": {"agree": 2, "disagree": 0}, "on_each_pair's_order": {"agree": 1, "disagree": 0}, "mean_difference": 0.13, "mean_absolute_difference_as_percent_of_the_mean_size": 11.1, "mean_absolute_difference_in_changes_between_members_as_percent_of_their_mean_size": 11.8}, "rev-vdW-DF2 against r²SCAN+rVV10": {"on_each_member's_sign": {"agree": 2, "disagree": 0}, "on_each_pair's_order": {"agree": 1, "disagree": 0}, "mean_difference": 0.1, "mean_absolute_difference_as_percent_of_the_mean_size": 8.5, "mean_absolute_difference_in_changes_between_members_as_percent_of_their_mean_size": 5.9}, "ωB97M-V against r²SCAN+rVV10": {"on_each_member's_sign": {"agree": 2, "disagree": 0}, "on_each_pair's_order": {"agree": 1, "disagree": 0}, "mean_difference": -0.045, "mean_absolute_difference_as_percent_of_the_mean_size": 3.8, "mean_absolute_difference_in_changes_between_members_as_percent_of_their_mean_size": 10.3}, "CCSD(T) on a cluster against r²SCAN+rVV10": {"on_each_member's_sign": {"agree": 2, "disagree": 0}, "on_each_pair's_order": {"agree": 1, "disagree": 0}, "mean_difference": 0.05, "mean_absolute_difference_as_percent_of_the_mean_size": 4.3, "mean_absolute_difference_in_changes_between_members_as_percent_of_their_mean_size": 11.8}, "RPBE against r²SCAN+rVV10": {"on_each_member's_sign": {"agree": 2, "disagree": 0}, "on_each_pair's_order": {"agree": 1, "disagree": 0}, "mean_difference": 0.56, "mean_absolute_difference_as_percent_of_the_mean_size": 47.9, "mean_absolute_difference_in_changes_between_members_as_percent_of_their_mean_size": 26.5}}}, {"quantity": "the saddle's energy from the gas, in eV", "methods_and_checks": ["Plane-wave PAW DFT on slabs in the DFT code, with no zero-point terms. A learned potential proposed the structures, r²SCAN+rVV10 converged them, and any other method is a single point on those. Where 17 saddles from the same search were set against experiments, mostly for small molecules on silicon and metals, r²SCAN+rVV10's energy from the gas was off by 0.38 eV on average (70% of their mean size), and too low in 16. Against seven measured activation energies of eliminations from silanes, halodisilanes and germanes in the gas, r²SCAN+rVV10 with zero-point terms was off by 0.18 eV on average (8%), and missed our mark on the changes between like reactions (0.28 eV off, or about 100% of their mean size). On those molecules ωB97M-V (7%) and CCSD(T) (5%) met our marks. The highest step of one atom's removal didn't predict the measured activation energies of eight whole etches of Si and SiO₂, and missed our mark. Three of those, all by halogens or their atoms, had a stage for which no path to a stable product was found, and the other five were off by 0.8 eV on average (about 80%). RPBE has no dispersion term, so can put a state that dispersion binds, as it does a large adsorbed molecule, far too high. The methods' agreement is therefore also counted without it. A value “on a cluster” is a hybrid's on the slab, corrected to the named method on a cluster that is cut from it, and so isn't independent of that hybrid's."], "members": [{"member": "amorphous SiO₂ with 4.1 OH per nm²; site 2; (*O)₂Si(OH)₂; bond to *O (a back bond)", "note": "Its own record lists a doubt.", "r²SCAN+rVV10": -0.66, "CCSD(T) on a cluster": -0.31, "HSE06-D3(BJ)": -0.35, "rev-vdW-DF2": -0.42, "RPBE": 0.63, "ωB97M-V": -0.46}, {"member": "α-quartz SiO₂(0001) with 9.7 geminal silanols per nm²; site 1; (*O)₂Si(OH)₂; bond to *O (a back bond)", "r²SCAN+rVV10": 0.32, "CCSD(T) on a cluster": 0.63, "HSE06-D3(BJ)": 0.56, "rev-vdW-DF2": 0.53, "RPBE": 1.41, "ωB97M-V": 0.51}], "agreement": {"margin": 0.03, "all methods but CCSD(T) on a cluster and RPBE": {"on_each_member's_sign": {"agree": 2, "disagree": 0}, "on_each_pair's_order": {"agree": 1, "disagree": 0}}, "all methods": {"on_each_member's_sign": {"agree": 1, "disagree": 1}, "on_each_pair's_order": {"agree": 1, "disagree": 0}}, "HSE06-D3(BJ) against r²SCAN+rVV10": {"on_each_member's_sign": {"agree": 2, "disagree": 0}, "on_each_pair's_order": {"agree": 1, "disagree": 0}, "mean_difference": 0.275, "mean_absolute_difference_as_percent_of_the_mean_size": 56.1, "mean_absolute_difference_in_changes_between_members_as_percent_of_their_mean_size": 7.1}, "rev-vdW-DF2 against r²SCAN+rVV10": {"on_each_member's_sign": {"agree": 2, "disagree": 0}, "on_each_pair's_order": {"agree": 1, "disagree": 0}, "mean_difference": 0.225, "mean_absolute_difference_as_percent_of_the_mean_size": 45.9, "mean_absolute_difference_in_changes_between_members_as_percent_of_their_mean_size": 3.1}, "ωB97M-V against r²SCAN+rVV10": {"on_each_member's_sign": {"agree": 2, "disagree": 0}, "on_each_pair's_order": {"agree": 1, "disagree": 0}, "mean_difference": 0.195, "mean_absolute_difference_as_percent_of_the_mean_size": 39.8, "mean_absolute_difference_in_changes_between_members_as_percent_of_their_mean_size": 1.0}, "CCSD(T) on a cluster against r²SCAN+rVV10": {"on_each_member's_sign": {"agree": 2, "disagree": 0}, "on_each_pair's_order": {"agree": 1, "disagree": 0}, "mean_difference": 0.33, "mean_absolute_difference_as_percent_of_the_mean_size": 67.3, "mean_absolute_difference_in_changes_between_members_as_percent_of_their_mean_size": 4.1}, "RPBE against r²SCAN+rVV10": {"on_each_member's_sign": {"agree": 1, "disagree": 1}, "on_each_pair's_order": {"agree": 1, "disagree": 0}, "mean_difference": 1.19, "mean_absolute_difference_as_percent_of_the_mean_size": 242.9, "mean_absolute_difference_in_changes_between_members_as_percent_of_their_mean_size": 20.4}}}, {"quantity": "the adsorption energy, in eV", "methods_and_checks": ["Plane-wave PAW DFT on slabs in the DFT code, with no zero-point terms. A learned potential proposed the structures, r²SCAN+rVV10 converged them, and any other method is a single point on those. Where 17 saddles from the same search were set against experiments, mostly for small molecules on silicon and metals, r²SCAN+rVV10's energy from the gas was off by 0.38 eV on average (70% of their mean size), and too low in 16. Against seven measured activation energies of eliminations from silanes, halodisilanes and germanes in the gas, r²SCAN+rVV10 with zero-point terms was off by 0.18 eV on average (8%), and missed our mark on the changes between like reactions (0.28 eV off, or about 100% of their mean size). On those molecules ωB97M-V (7%) and CCSD(T) (5%) met our marks. The highest step of one atom's removal didn't predict the measured activation energies of eight whole etches of Si and SiO₂, and missed our mark. Three of those, all by halogens or their atoms, had a stage for which no path to a stable product was found, and the other five were off by 0.8 eV on average (about 80%). RPBE has no dispersion term, so can put a state that dispersion binds, as it does a large adsorbed molecule, far too high. The methods' agreement is therefore also counted without it. A value “on a cluster” is a hybrid's on the slab, corrected to the named method on a cluster that is cut from it, and so isn't independent of that hybrid's."], "members": [{"member": "amorphous SiO₂ with 4.1 OH per nm²; site 2; (*O)₂Si(OH)₂; bond to *O (a back bond)", "note": "Its own record lists a doubt.", "r²SCAN+rVV10": -1.41, "CCSD(T) on a cluster": -1.23, "HSE06-D3(BJ)": -1.35, "rev-vdW-DF2": -1.37, "RPBE": -0.85, "ωB97M-V": -1.28}, {"member": "α-quartz SiO₂(0001) with 9.7 geminal silanols per nm²; site 1; (*O)₂Si(OH)₂; bond to *O (a back bond)", "r²SCAN+rVV10": -1.08, "CCSD(T) on a cluster": -0.89, "HSE06-D3(BJ)": -1.01, "rev-vdW-DF2": -1.0, "RPBE": -0.57, "ωB97M-V": -0.92}], "agreement": {"margin": 0.03, "all methods but CCSD(T) on a cluster and RPBE": {"on_each_member's_sign": {"agree": 2, "disagree": 0}, "on_each_pair's_order": {"agree": 1, "disagree": 0}}, "all methods": {"on_each_member's_sign": {"agree": 2, "disagree": 0}, "on_each_pair's_order": {"agree": 1, "disagree": 0}}, "HSE06-D3(BJ) against r²SCAN+rVV10": {"on_each_member's_sign": {"agree": 2, "disagree": 0}, "on_each_pair's_order": {"agree": 1, "disagree": 0}, "mean_difference": 0.065, "mean_absolute_difference_as_percent_of_the_mean_size": 5.2, "mean_absolute_difference_in_changes_between_members_as_percent_of_their_mean_size": 3.0}, "rev-vdW-DF2 against r²SCAN+rVV10": {"on_each_member's_sign": {"agree": 2, "disagree": 0}, "on_each_pair's_order": {"agree": 1, "disagree": 0}, "mean_difference": 0.06, "mean_absolute_difference_as_percent_of_the_mean_size": 4.8, "mean_absolute_difference_in_changes_between_members_as_percent_of_their_mean_size": 12.1}, "ωB97M-V against r²SCAN+rVV10": {"on_each_member's_sign": {"agree": 2, "disagree": 0}, "on_each_pair's_order": {"agree": 1, "disagree": 0}, "mean_difference": 0.145, "mean_absolute_difference_as_percent_of_the_mean_size": 11.6, "mean_absolute_difference_in_changes_between_members_as_percent_of_their_mean_size": 9.1}, "CCSD(T) on a cluster against r²SCAN+rVV10": {"on_each_member's_sign": {"agree": 2, "disagree": 0}, "on_each_pair's_order": {"agree": 1, "disagree": 0}, "mean_difference": 0.185, "mean_absolute_difference_as_percent_of_the_mean_size": 14.9, "mean_absolute_difference_in_changes_between_members_as_percent_of_their_mean_size": 3.0}, "RPBE against r²SCAN+rVV10": {"on_each_member's_sign": {"agree": 2, "disagree": 0}, "on_each_pair's_order": {"agree": 1, "disagree": 0}, "mean_difference": 0.535, "mean_absolute_difference_as_percent_of_the_mean_size": 43.0, "mean_absolute_difference_in_changes_between_members_as_percent_of_their_mean_size": 15.2}}}, {"quantity": "the reaction energy, in eV", "methods_and_checks": ["Plane-wave PAW DFT on slabs in the DFT code, with no zero-point terms. A learned potential proposed the structures, r²SCAN+rVV10 converged them, and any other method is a single point on those. Where 17 saddles from the same search were set against experiments, mostly for small molecules on silicon and metals, r²SCAN+rVV10's energy from the gas was off by 0.38 eV on average (70% of their mean size), and too low in 16. Against seven measured activation energies of eliminations from silanes, halodisilanes and germanes in the gas, r²SCAN+rVV10 with zero-point terms was off by 0.18 eV on average (8%), and missed our mark on the changes between like reactions (0.28 eV off, or about 100% of their mean size). On those molecules ωB97M-V (7%) and CCSD(T) (5%) met our marks. The highest step of one atom's removal didn't predict the measured activation energies of eight whole etches of Si and SiO₂, and missed our mark. Three of those, all by halogens or their atoms, had a stage for which no path to a stable product was found, and the other five were off by 0.8 eV on average (about 80%). RPBE has no dispersion term, so can put a state that dispersion binds, as it does a large adsorbed molecule, far too high. The methods' agreement is therefore also counted without it. A value “on a cluster” is a hybrid's on the slab, corrected to the named method on a cluster that is cut from it, and so isn't independent of that hybrid's."], "members": [{"member": "amorphous SiO₂ with 4.1 OH per nm²; site 2; (*O)₂Si(OH)₂; bond to *O (a back bond)", "note": "Its own record lists a doubt. It's to the lowest product found, which is at another bond or site than the path. The path's own is -0.58 eV in r²SCAN+rVV10.", "r²SCAN+rVV10": -0.83, "CCSD(T) on a cluster": -0.75, "HSE06-D3(BJ)": -0.73, "rev-vdW-DF2": -0.81, "RPBE": -0.79, "ωB97M-V": -0.76}, {"member": "α-quartz SiO₂(0001) with 9.7 geminal silanols per nm²; site 1; (*O)₂Si(OH)₂; bond to *O (a back bond)", "note": "It's to the lowest product found, which is at another bond or site than the path. The path's own is +0.43 eV in r²SCAN+rVV10.", "r²SCAN+rVV10": -0.32, "CCSD(T) on a cluster": -0.19, "HSE06-D3(BJ)": -0.14, "rev-vdW-DF2": -0.18, "RPBE": 0.05, "ωB97M-V": -0.23}], "agreement": {"margin": 0.03, "all methods but CCSD(T) on a cluster and RPBE": {"on_each_member's_sign": {"agree": 2, "disagree": 0}, "on_each_pair's_order": {"agree": 1, "disagree": 0}}, "all methods": {"on_each_member's_sign": {"agree": 1, "disagree": 1}, "on_each_pair's_order": {"agree": 1, "disagree": 0}}, "HSE06-D3(BJ) against r²SCAN+rVV10": {"on_each_member's_sign": {"agree": 2, "disagree": 0}, "on_each_pair's_order": {"agree": 1, "disagree": 0}, "mean_difference": 0.14, "mean_absolute_difference_as_percent_of_the_mean_size": 24.3, "mean_absolute_difference_in_changes_between_members_as_percent_of_their_mean_size": 15.7}, "rev-vdW-DF2 against r²SCAN+rVV10": {"on_each_member's_sign": {"agree": 2, "disagree": 0}, "on_each_pair's_order": {"agree": 1, "disagree": 0}, "mean_difference": 0.08, "mean_absolute_difference_as_percent_of_the_mean_size": 13.9, "mean_absolute_difference_in_changes_between_members_as_percent_of_their_mean_size": 23.5}, "ωB97M-V against r²SCAN+rVV10": {"on_each_member's_sign": {"agree": 2, "disagree": 0}, "on_each_pair's_order": {"agree": 1, "disagree": 0}, "mean_difference": 0.08, "mean_absolute_difference_as_percent_of_the_mean_size": 13.9, "mean_absolute_difference_in_changes_between_members_as_percent_of_their_mean_size": 3.9}, "CCSD(T) on a cluster against r²SCAN+rVV10": {"on_each_member's_sign": {"agree": 2, "disagree": 0}, "on_each_pair's_order": {"agree": 1, "disagree": 0}, "mean_difference": 0.105, "mean_absolute_difference_as_percent_of_the_mean_size": 18.3, "mean_absolute_difference_in_changes_between_members_as_percent_of_their_mean_size": 9.8}, "RPBE against r²SCAN+rVV10": {"on_each_member's_sign": {"agree": 1, "disagree": 1}, "on_each_pair's_order": {"agree": 1, "disagree": 0}, "mean_difference": 0.205, "mean_absolute_difference_as_percent_of_the_mean_size": 35.7, "mean_absolute_difference_in_changes_between_members_as_percent_of_their_mean_size": 64.7}}}]}